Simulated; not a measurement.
{"formula": "Ba3Zr2S7", "space_group": "P4_2/mnm", "property": "relaxed structure and ground state", "method": {"name": "RPBE", "program": "dft", "in_general": "The crystal is relaxed with density functional theory in a plane-wave PAW code, using RPBE, a GGA functional, with spin. DFT starts from a learned potential's guess (PET-MAD or PET-OMat) where that lies near the starting structure, and from the starting structure too where the guess goes far. A few collinear magnetic orders are tried wherever a moment survives, and the relaxation keeps the starting symmetry unless such an order lowers it. All this is at 0 K, for perfectly ordered crystals, without zero-point energy, spin–orbit coupling, a Hubbard U or long-range dispersion forces."}, "structure": {"cell": {"a": 7.221, "c": 25.714}, "sites": [["Ba", "4f", 0.2446, 0.2446, 0], ["Ba", "8j", 0.2666, 0.2666, 0.1811], ["Zr", "8j", 0.2511, 0.2511, 0.4], ["S", "4e", 0, 0, 0.1135], ["S", "4e", 0, 0, 0.4182], ["S", "4g", 0.2055, 0.7945, 0], ["S", "8h", 0, 0.5, 0.0962], ["S", "8j", 0.2127, 0.2127, 0.3026]], "relaxed_in": "RPBE", "starting_structure": "a measured one from the Crystallography Open Database", "before_relaxation": {"space_group": "P4_2/mnm", "cell": {"a": 7.057, "c": 25.371}, "sites": [["Ba", "4f", 0.2462, 0.2462, 0], ["Ba", "8j", 0.2605, 0.2605, 0.1815], ["Zr", "8j", 0.2503, 0.2503, 0.4002], ["S", "4e", 0, 0, 0.1089], ["S", "4e", 0, 0, 0.4159], ["S", "4g", 0.2141, 0.7859, 0], ["S", "8h", 0, 0.5, 0.0955], ["S", "8j", 0.2218, 0.2218, 0.302]]}}, "values": {"volume_Å3_per_atom": 27.93, "density_g_per_cm3": 4.06, "formation_energy_eV_per_atom": -1.836, "band_gap_eV": 0.91, "least_direct_gap_eV": 1.05, "magnetic_order": "none"}, "measured": ["Measured at 153 K: a = 7.057 Å and c = 25.371 Å (Hung et al., Acta Crystallographica C, 1997; COD 2006288). The relaxed volume is 6.1% larger. In the measured cell, the relaxed fractional coordinates put every atom within 0.12 Å of its measured place."], "notes_on_the_results": {"notes": ["Relaxed Ba₃Zr₂S₇: space group P4_2/mnm, 48 atoms in the primitive cell, 27.93 Å³ per atom, 4.06 g/cm³", "Neighbours: Ba1 has 12 S at 3.26 to 3.98 Å [BaS₁₂ cuboctahedron]. Ba2 has 9 S (7 at 3.17 to 3.49 and 2 at 4.02 Å). Zr has 6 S at 2.54 to 2.61 Å [ZrS₆ octahedron]. S1 and S3 have 2 Zr at 2.57 to 2.61 Å (160 to 164° apart) and 4 Ba (2 at 3.23 to 3.26 and 2 at 3.84 to 3.98 Å). S2 and S4 have 2 Zr at 2.55 to 2.61 Å (159 to 176° apart) and 4 Ba at 3.35 to 3.55 Å. S5 has 1 Zr at 2.54 Å and 5 Ba (1 at 3.17, 2 at 3.25 and 2 at 4.02 Å).", "Formation energy: −1.836 eV per atom, from bcc Ba (space group Im-3m), hcp Zr (space group P6_3/mmc) and orthorhombic S₈ (space group Fddd).", "Magnetism: no moments survive from a start with parallel spins.", "Band gap (RPBE): 0.91 eV, indirect, from M to Γ. The least direct gap is 1.05 eV, at Γ."]}, "run_times": {"this_calculation": ["The learned potential PET-MAD, first guess at the structure, which DFT may not use (48 atoms): 22 s on 4 vCPUs (AMD EPYC).", "RPBE single point, 3 runs (48 atoms): from 15 s (32 k-points) to 44 s (64 k-points) on 16 vCPUs, summing to 1.7 min.", "RPBE relaxation (48 atoms, 16 k-points, 7 steps): 37 s on 16 vCPUs (Intel Xeon).", "RPBE single point with band energies, 2 runs (48 atoms, 18 k-points): 16 s (bands at 6 k-points) and 35 s (bands at 24 k-points) on 16 vCPUs.", "Together these used 52 vCPU-minutes."]}}